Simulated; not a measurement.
{"formula": "LaAuSb2", "space_group": "P4/nmm", "property": "relaxed structure and ground state", "method": {"name": "vdW-DF3-opt2", "program": "VASP 6.6.1", "in_general": "The crystal is relaxed with density functional theory in VASP, a plane-wave PAW code, using vdW-DF3-opt2, a nonlocal van der Waals functional, with spin. DFT starts from a learned potential's guess (PET-MAD or PET-OMat) where that lies near the starting structure, and from the starting structure too where the guess goes far. A few collinear magnetic orders are tried wherever a moment survives, and the relaxation keeps the starting symmetry unless such an order lowers it. All this is at 0 K, for perfectly ordered crystals, without zero-point energy, spin–orbit coupling or a Hubbard U. VASP gives the energies, forces and stresses, and our own optimiser moves the atoms and the cell, with the stress corrected for the finite cutoff."}, "structure": {"origin_choice": 2, "cell": {"a": 4.467, "c": 10.403}, "sites": [["La", "2c", 0.25, 0.25, 0.2513], ["Au", "2a", 0.75, 0.25, 0], ["Sb", "2b", 0.75, 0.25, 0.5], ["Sb", "2c", 0.25, 0.25, 0.826]], "relaxed_in": "vdW-DF3-opt2", "starting_structure": "a measured one from the Crystallography Open Database", "before_relaxation": {"space_group": "P4/nmm", "origin_choice": 2, "cell": {"a": 4.436, "c": 10.432}, "sites": [["La", "2c", 0.25, 0.25, 0.2468], ["Au", "2a", 0.75, 0.25, 0], ["Sb", "2b", 0.75, 0.25, 0.5], ["Sb", "2c", 0.25, 0.25, 0.8306]]}}, "values": {"volume_Å3_per_atom": 25.95, "density_g_per_cm3": 9.27, "formation_energy_eV_per_atom": -0.789, "band_gap_eV": 0.0, "magnetic_order": "none"}, "measured": ["Measured at an unlisted temperature: a = 4.436 Å and c = 10.432 Å (Journal of Alloys and Compounds 245, 5, 1996; COD 1510213). The relaxed volume is 1.1% larger. In the measured cell, the relaxed fractional coordinates put every atom within 0.05 Å of its measured place."], "notes_on_the_results": {"notes": ["Relaxed LaAuSb₂: space group P4/nmm, 8 atoms in the primitive cell, 25.95 Å³ per atom, 9.27 g/cm³", "Neighbours: La has 8 Sb (4 at 3.26 and 4 at 3.42 Å) and 4 Au at 3.44 Å [distorted cuboctahedron]. Au has 4 Sb at 2.88 Å, 4 Au at 3.16 Å and 4 La at 3.44 Å. Sb1 has 4 Sb at 3.16 Å and 4 La at 3.42 Å. Sb2 has 4 Au at 2.88 Å and 4 La at 3.26 Å.", "Formation energy: −0.789 eV per atom, from double hcp La (space group P6_3/mmc), fcc Au (space group Fm-3m) and rhombohedral Sb (space group R-3m).", "Magnetism: no moments. No lower state came from starting with parallel spins.", "Band gap (vdW-DF3-opt2): none, so it is a metal. The density of states at the Fermi level, averaged over about 0.1 eV, is 0.33 per eV per atom."]}, "run_times": {"this_calculation": ["VASP, vdW-DF3-opt2 single point, 4 runs (8 atoms): from 64 s (147 k-points, light settings) to 2.5 min (256 k-points) on 16 vCPUs, summing to 7.1 min.", "The learned potential PET-OMat, finite-difference Hessian to precondition DFT's relaxation, 2 runs (8 atoms): 9 to 12 s each on 4 vCPUs (AMD EPYC).", "VASP, vdW-DF3-opt2 relaxation, 2 runs (8 atoms): 5.8 min (100 k-points, 5 steps) and 9.7 min (256 k-points, 4 steps) on 16 vCPUs (AMD EPYC).", "VASP, vdW-DF3-opt2 single point with band energies (8 atoms, 256 k-points, bands at 72 k-points): 7.3 min on 16 vCPUs (Intel Xeon).", "Together these used 8.0 vCPU-hours."]}}